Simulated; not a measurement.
{"formula": "NaZn4As3", "space_group": "R-3m", "property": "large polarons", "method": {"name": "r²SCAN, by Fröhlich's model and Feynman's solution of it, from the band masses, the Born charges and the vibrations at Γ", "program": "dft", "known_error": "In our tests on six simple semiconductors and halides, the electrons' coupling lay within 20% of the value that follows from measurements in five (listed by Devreese, arXiv:cond-mat/0004497) and was half of it in CuCl (whose measured phonon we took from memory), and holes, edges of d or f bands and compounds of Pb, Bi or Po weren't tested."}, "notes": ["Spin–orbit coupling is left out. Where an edge is made of the levels of As, other than s levels, it can change that carrier's mass severalfold, and the other values change with the mass.", "Masses are in electron masses, at the polar phonons' energy from each band edge, and α is the Fröhlich coupling. The model leaves out short-range forces, which can trap a carrier whatever its α.", "Here k is in the reciprocal vectors of the cell that is given."], "caution": "Some of these results are doubtful; see the notes after them.", "values": {"electron_frohlich_coupling": 0.807, "electron_polaron_binding_meV": 15, "electron_polaron_mass_m_e": 0.27, "hole_frohlich_coupling": 1.03, "hole_polaron_binding_meV": 19, "hole_polaron_mass_m_e": 0.59, "mean_longitudinal_polar_phonon_meV": 18}, "structure": {"cell": {"a": 4.134, "c": 32.785}, "sites": [["Na", "3a", 0, 0, 0], ["Zn", "6c", 0, 0, 0.1992], ["Zn", "6c", 0, 0, 0.4084], ["As", "3b", 0, 0, 0.5], ["As", "6c", 0, 0, 0.2737]], "relaxed_in": "r²SCAN", "starting_structure": "a measured one from the Crystallography Open Database"}, "ground_state": {"method": "r²SCAN", "program": "dft", "energy_above_hull_meV_per_atom": 0, "magnetic_order": "none"}, "notes_on_the_results": {"notes": ["ε∞ is 12.00 and ε₀ is 34.0, and 1/ε∞ − 1/ε₀, as a mean over directions, is 0.0550. The longitudinal polar modes that screen most lie between 7 and 31 meV. One mean stands for them only roughly.", "Electrons, at a point near k = (0.38, 0, 1.03): the conductivity mass is 0.23, and α uses ⟨√m⟩² = 0.27. Summed over the polar modes, α is 0.81, and with a mean phonon of 18 meV the length √(ħ/2mω) is 27.9 Å. The polaron is bound by 14.9 meV, and its mass is 0.27. With the band's anisotropy, the coupling is taken to add to the polaron's mass as α = 0.96 would in a round band. By direction and band, the masses run from about 0.12 to 0.84 or more, so one mass stands for them only roughly. At 0.23 Å⁻¹ from this edge the band is still within 0.03 eV of it, where even the heaviest fitted mass would put it 0.23 eV away. So the band is flatter along that way than the model takes it to be, or has another valley there, and these carriers' values are rough. Another valley at Γ, 0.06 eV further from the gap, is left out.", "Holes, at Γ: the conductivity mass is 0.48, and α uses ⟨√m⟩² = 0.41, over 2 bands. Summed over the polar modes, α is 1.03, and with a mean phonon of 18 meV the length √(ħ/2mω) is 22.8 Å. The polaron is bound by 18.8 meV, and its mass is 0.59. With the band's anisotropy, the coupling is taken to add to the polaron's mass as α = 1.20 would in a round band. By direction and band, the masses run from about 0.058 to 1.4 or more, so one mass stands for them only roughly.", "With so narrow a calculated gap, ε∞ and a light band's mass can be far off, and the polarons' values with them.", "The remaining notes are on the crystal's structure and ground state.", "In r²SCAN, a gap as narrow as this crystal's is often half the real one, or less."]}, "run_times": {"this_property": ["r²SCAN DFPT Γ-point phonons, permittivity and Born charges with their ground state (8 atoms, 338 k-points, further k-points of its own for the field's response): 2.2 min on 16 vCPUs (AMD EPYC).", "r²SCAN DFPT Γ-point phonons with their ground state (8 atoms, 1,024 k-points): 87 s on 16 vCPUs (AMD EPYC).", "r²SCAN single point with band energies (8 atoms, 169 k-points, bands at 197 k-points): 8 s on 16 vCPUs (AMD EPYC).", "r²SCAN single point with band energies, 4 runs (8 atoms, 169 k-points): from 6 s (bands at 3 k-points) to 13 s (bands at 56 k-points) on 4 vCPUs (AMD EPYC), summing to 34 s.", "Together these used 62 vCPU-minutes."]}}